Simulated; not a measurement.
{"step": "H2* + F* → HF* + H*", "face": "HfN(100)", "about": "Part of a network of reactions for the thermal atomic layer deposition of HfN on itself. The slab was cut from the crystal at rev-vdW-DF2's lattice (a = 4.529 Å), and is 6.9 Å thick, with its lowest 50% of atoms held and Hf and N outermost. In rev-vdW-DF2 it had the lowest surface energy of 6 endings with the film's own formula, of 6 low-index faces that aren't polar, each in its smallest cell. In rev-vdW-DF2's tests of this slab with Cl, CO and an adatom, a finer k-mesh than the energies' moved an energy of adsorption by up to 0.02 eV (1.1%), a wider cell (where the site was the same) by 0.01 eV (0.6%), and more held layers by 0.07 eV (3.0%), where the percentages are of those energies' mean size. Its low work function can bring the program's warning of density in the vacuum, but 7.5 Å more vacuum moved the energies of NH₃, NH₂ and Br by at most 0.001 eV (0.1% of their binding). Vibrations are taken on a rigid slab, so by the reduced mass the stretch of a bond to one of its N, other than H's, can be a quarter or more too low.", "method": "Plane-wave PAW DFT in our DFT code. rev-vdW-DF2 made the structures and vibrations, from starts that learned potentials proposed, and r²SCAN+rVV10, optB88-vdW and RPBE are single points on those structures. optB88-vdW is close kin to rev-vdW-DF2, so their agreement shows little, and RPBE has no dispersion, so it binds large fragments too weakly. A star marks what is adsorbed. Each fragment is alone in its cell on a clean face, where a film that grows is crowded and rough. Energies are electronic, with no zero-point energy unless they say so. The slab is Hf40N40, with its lowest 40 atoms held, in a cell of 1.03 nm² by 27.5 Å, with a dipole correction. Its k-mesh is 2×2 shifted for structures and 3×3 for energies, which are extrapolated from a Gaussian smearing of 0.2 eV. Each energy had a search for lower electronic states. rev-vdW-DF2's also tested for a magnet, and the other methods have spin only where it found one. Wavenumbers are with the slab held still, so by the reduced mass the stretch of a bond to one of its atoms is too low, by up to about half where that atom is much the lighter. Reactants and products are each at their lowest found, and apart, from runs that aren't among those timed here. For a metal complex that any cycle doses, a whole silane, H2, O2, O3 and N2O, that is only among the forms in which it lands from the gas. Atoms count as bonded within 1.22 times the sum of their covalent radii plus 0.1 Å, and hollows of different stacking aren't told apart.", "search": "The learned potential PET-MAD began 36 scans and 80 guesses with the bonds half made, and refined the lowest, which it also tried at 24 other places. Another learned potential climbed from 32 copies of the lowest tops. DFT tried 1 of the lowest paths, and a lower one may exist. Moves between sites and conformers are taken to be faster than the step. One calculator jumped between all these structures, which is the likely cause of any warning on its trajectory's energy.", "known_errors": ["Against 15 barriers of small molecules on Ru, Rh, Ir and NiAl, derived from measurements (three are those of functionals that match molecular beams, one of them RPBE), the mean absolute error was 0.41 eV (46% of the mean size) in rev-vdW-DF2, 0.50 (55%) in r²SCAN+rVV10, 0.35 (39%) in optB88-vdW and 0.16 (18%) in RPBE. On average rev-vdW-DF2 put the 7 from the gas 0.56 eV (77%) too low, the 5 splittings on the surface 0.29 eV (31%) too low and the 3 recombinations 0.28 eV (22%) too high. In rev-vdW-DF2, 29 differences between them of over 0.2 eV (0.87 on average) were 58% off, and 86% had the right sign. So rev-vdW-DF2 missed our pass mark (0.2 eV and 25%, with differences under 50% off and 85% right in sign). RPBE met it. Trends between faces are barely tested. No measured case had a halogen, a precursor or a large ligand, or was on Mo or a silicide.", "A random 162 steps were searched again on PET-MAD alone, about three times as hard and from another seed. In rev-vdW-DF2 its top was over 0.1 eV lower (about 14% of a typical barrier) in 24, and that much higher in 11. Only 10 of the lower ones were converged saddles that lead to the products, and those were at most 0.5 eV lower.", "As a test of the program alone, VASP made r²SCAN+rVV10 single points on the same structures for 1099 steps of smaller fragments without spin. Its barriers differed from our DFT code's by a mean 0.004 eV (0.6% of their mean size), and by at most 0.03."], "outcome": "On the lowest proposed path DFT couldn't converge this step's saddle, so the barrier is only an estimate, which may be too high or too low. The top is no stationary point: DFT relaxed it with its reacting coordinates held where PET-MAD's path was highest, and with springs on any other bond within the adsorbate that was about to part. Its distances from the slab were held too, as a first relaxation slid away from that point or was otherwise unsound. ", "in_rev-vdW-DF2": {"apart": {"H2*": "H to 1 Hf (×2)", "F*": "F to 1 Hf", "H*": "H to 1 Hf"}, "at_the_top": {"bonds_to_the_slab_Å": {"H1–Hf(s)": [1.99]}, "own_bonds_Å": {"H2–F3": 0.99}, "bader_charge_e": -0.72, "bader_charges_e": {"H1": -0.59, "H2": 0.64, "F3": -0.78}, "work_function_eV": {"clean": 2.87, "with_it": 3.43}, "d_band_centre_of_the_bonded_atoms_when_clean_eV": 1.44, "largest_move_of_a_slab_atom_Å": 0.18, "wavenumbers_cm-1": "54i 52 178 425 698 792 921 1312 2749", "structure_Å": "H1 0.00 0.00 1.95; H2 -0.56 -1.28 2.23; F3 -0.92 -2.17 2.47; Hf(s) 0.23 0.50 0.03"}}, "notes": ["HF* has no energy, as it relaxed to F* + H*."], "doubts": ["Some of these results are doubtful; see the notes after them."], "notes_on_the_results": {"doubts": ["No minimum was found for HF on this face, so the barrier leaves out the products. With HF as a gas they lie 2.22 eV above the reactants in rev-vdW-DF2, and 0.67 eV above this top, so freeing it takes at least that much more."]}, "run_times": ["a search for a fragment's poses with the learned potential PET-MAD (82 atoms): 147 s on 16 vCPUs (Intel Xeon).", "a search for a step's saddles with the learned potential PET-MAD (83 atoms): 1,425 s on 16 vCPUs (AMD EPYC).", "rev-vdW-DF2 search for a saddle and its ends in our DFT code, with the learned potential PET-MAD choosing the steps, 2 runs (83 atoms): 1,112 to 2,017 s each on 16 vCPUs (Intel Xeon).", "rev-vdW-DF2 relaxation of a slab in our DFT code (80 atoms): 41 s on 16 vCPUs (AMD EPYC).", "rev-vdW-DF2 single point on a slab in our DFT code, with a search for lower electronic states, 3 runs (80 to 83 atoms): 36 to 578 s each on 16 vCPUs (AMD EPYC, Intel Xeon).", "r²SCAN+rVV10 single point on a slab in our DFT code, with a search for lower electronic states, 2 runs (80 to 83 atoms): 218 to 328 s each on 16 vCPUs (AMD EPYC, Intel Xeon).", "optB88-vdW single point on a slab in our DFT code, with a search for lower electronic states, 2 runs (80 to 83 atoms): 99 to 119 s each on 16 vCPUs (Intel Xeon).", "RPBE single point on a slab in our DFT code, with a search for lower electronic states, 2 runs (80 to 83 atoms): 58 to 116 s each on 16 vCPUs (AMD EPYC, Intel Xeon).", "searches for saddles and their ends with a learned potential, and not DFT (83 atoms): 9 s on one shared H100.", "rev-vdW-DF2 relaxation of a held top in our DFT code, with the learned potential PET-MAD choosing the steps (83 atoms): 106 s on 16 vCPUs (Intel Xeon).", "rev-vdW-DF2 force constants of an adsorbate by finite differences in our DFT code (83 atoms): 1,156 s on 16 vCPUs (Intel Xeon)."]}